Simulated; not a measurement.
{"formula": "Bi6Cu3S10I", "space_group": "Pnma", "property": "the band gap as a Kohn–Sham gap plus an explicit derivative discontinuity", "method": {"name": "the GLLB-SC potential, starting from the crystal as relaxed in r²SCAN", "program": "GPAW 26.7.0", "run_in": "GLLB-SC", "in_general": "Kuisma and colleagues' potential (2010) models exact exchange, and jumps when an electron is added. It runs self-consistently on the ground state's structure, in any antiferromagnetic order, without spin–orbit coupling. Against measured gaps (Tran and Blaha's list, 2017), at measured cells, ours err by 0.35 eV without bias for 29 common s–p semiconductors. They average 0.8 eV too high for 19 wide-gap insulators, and 0.9 too low for four copper(I) compounds. GPAW gives the levels and the discontinuity, and our own scripts find the band edges. Any check in JDFTx uses pseudopotentials from an atomic solver of our own, since it can't read GPAW's files."}, "structure": {"cell": {"a": 17.615, "b": 4.001, "c": 27.487}, "sites": [["Bi", "4c", 0.0132, 0.25, 0.1483], ["Bi", "4c", 0.1341, 0.25, 0.7413], ["Bi", "4c", 0.2427, 0.25, 0.3441], ["Bi", "4c", 0.339, 0.25, 0.0744], ["Bi", "4c", 0.4013, 0.25, 0.507], ["Bi", "4c", 0.4547, 0.25, 0.9374], ["Cu", "4c", 0.0528, 0.25, 0.3124], ["Cu", "4c", 0.3178, 0.25, 0.6146], ["Cu", "4c", 0.3394, 0.25, 0.7505], ["S", "4c", 0.0311, 0.25, 0.9473], ["S", "4c", 0.0817, 0.25, 0.5121], ["S", "4c", 0.1341, 0.25, 0.0783], ["S", "4c", 0.1468, 0.25, 0.8365], ["S", "4c", 0.1955, 0.25, 0.6344], ["S", "4c", 0.2401, 0.25, 0.249], ["S", "4c", 0.3788, 0.25, 0.83], ["S", "4c", 0.4, 0.25, 0.6792], ["S", "4c", 0.4716, 0.25, 0.2516], ["S", "4c", 0.4775, 0.25, 0.1154], ["I", "4c", 0.2514, 0.25, 0.9545]], "relaxed_in": "r²SCAN", "starting_structure": "a measured one from the Crystallography Open Database"}, "values": {"band_gap_in_GLLB-SC_in_eV": 1.68, "excess_of_the_least_direct_gap_over_the_band_gap_in_GLLB-SC_in_eV": 0}, "notes_on_the_results": {"notes": ["Band gap in GLLB-SC, by GPAW, on the structure that r²SCAN gave: 1.68 eV, direct, at Γ.", "The Kohn–Sham levels lie 1.19 eV apart, and the derivative discontinuity raises the empty ones by 0.49 eV.", "Band gap in r²SCAN itself, by our DFT code in the ground state: 0.77 eV, direct, at Γ."]}, "run_times": {"this_calculation": ["GPAW, GLLB-SC ground state and band-edge search (80 atoms, 12 k-points): 14 h on 16 vCPUs (AMD EPYC)."]}}